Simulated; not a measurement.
{"formula": "TlBi4F13", "space_group": "I-4", "property": "effective masses", "method": {"name": "r²SCAN without spin–orbit coupling or phonons, as the bare bands' conductivity masses, averaged over each edge's carriers at 300 K", "program": "The DFT code and BoltzTraP2 26.3.1"}, "notes": ["A carrier's mass is the harmonic mean over directions.", "The distance to the next band is the least at one k-point, among the states within 0.1 eV of the edge.", "A density-of-states mass gives the effective density of states at 300 K, and can lie under the conductivity mass where a band isn't parabolic.", "Spin–orbit coupling on its heavy atoms can change the masses markedly.", "Coordinates of k are in the reciprocal axes of the conventional cell.", "The remaining notes are on the crystal's structure and ground state.", "Without spin–orbit coupling, the gap in r²SCAN of a compound of Pb, Bi or Po can be far wider than the real one, as it is in PbTe and Bi₂Te₃.", "With spin–orbit coupling a gap in r²SCAN is usually too narrow, so it needn't be nearer the real one than the gap without."], "caution": "Some of these results are doubtful; see the notes after them.", "structure": {"cell": {"a": 9.178, "c": 6.382}, "sites": [["Tl", "2a", 0, 0, 0], ["Bi", "8g", 0.0513, 0.3023, 0.5053], ["F", "2c", 0, 0.5, 0.25], ["F", "8g", 0.0616, 0.3591, 0.8917], ["F", "8g", 0.0896, 0.8555, 0.6619], ["F", "8g", 0.1187, 0.7599, 0.2797]], "relaxed_in": "r²SCAN", "starting_structure": "a guess, made by putting other elements into another crystal's structure, and relaxing or resizing it with learned potentials"}, "values": {"electron_mass_mₑ": 2.4, "electron_masses_by_direction_mₑ": {"in the ab plane": 5.3, "along c": 1.2}, "electron_density_of_states_mass_mₑ": 8.3, "effective_density_of_conduction_states_at_300_K_per_cm3": 6e+20, "conduction_bottom_at": "near k = (0.15, 0.01, 0.55)", "distance_to_the_next_conduction_band_eV": 0.16, "hole_mass_mₑ": 23, "hole_masses_by_direction_mₑ": {"in the ab plane": 26, "along c": 18}, "hole_density_of_states_mass_mₑ": 15, "effective_density_of_valence_states_at_300_K_per_cm3": 1.4e+21, "valence_top_at": "Γ", "distance_to_the_next_valence_band_eV": 0.79}, "ground_state": {"method": "r²SCAN", "program": "dft", "energy_above_hull_meV_per_atom": 0, "magnetic_order": "none"}, "notes_on_the_results": {"on_the_method": {"known_error": "We have no test on bands as narrow as its holes', whose masses depend strongly on the functional, and whose real carriers often hop as small polarons."}}, "run_times": {"this_property": ["r²SCAN single point with band energies, 2 runs (18 atoms, 32 k-points): 13 s (bands at 1 k-point) and 36 s (bands at 42 k-points) on 4 vCPUs (Intel Xeon).", "r²SCAN single point with band energies, 4 runs (18 atoms, 32 k-points): from 38 s (bands at 258 k-points) to 63 s (bands at 320 k-points) on 16 vCPUs (Intel Xeon), summing to 3.4 min.", "BoltzTraP2, band interpolation and Boltzmann transport (18 atoms, 4 bands, 523 irreducible k-points): 4 s on 4 vCPUs (AMD EPYC).", "Together these used 58 vCPU-minutes."]}}